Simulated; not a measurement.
{"formula": "Nb6Mo5Mn", "space_group": "Immm", "property": "magnetic moments under pressure", "method": {"name": "r²SCAN, from cells of slightly less and more volume with the shape and atoms relaxed, at 0 K", "program": "dft", "known_error": "In our tests of r²SCAN on three strongly magnetic metals, the net moment's fall with pressure was within 12% of the measured one in two of them, but three times too small in YFe₂, and in 29 crystals whose d ln m/d ln V was 1 or more, another meta-GGA found no magnetic order in half, and typically differed by a factor of two in the rest."}, "notes": ["The remaining notes are on the crystal's structure and ground state.", "r²SCAN can give a metal moments that are too large, or that the real one lacks, and can choose the wrong order."], "values": {"log_moment_slope_with_log_volume": 2.59, "hydrostatic_bulk_modulus_GPa": 188}, "structure": {"cell": {"a": 4.531, "b": 6.42, "c": 13.65}, "sites": [["Nb", "4g", 0, 0.2467, 0], ["Nb", "8l", 0, 0.2517, 0.3321], ["Mo", "2b", 0, 0.5, 0.5], ["Mo", "4i", 0, 0, 0.1672], ["Mo", "4j", 0.5, 0, 0.3372], ["Mn", "2c", 0.5, 0.5, 0]], "relaxed_in": "r²SCAN", "starting_structure": "a calculated one from the Alexandria database"}, "ground_state": {"method": "r²SCAN", "program": "dft", "energy_above_hull_meV_per_atom": 26, "magnetic_order": "antiferromagnetic"}, "notes_on_the_results": {"notes": ["With 2% less and more volume (steps of 0.02 in ln V), and the shape and atoms relaxed, in the same magnetic order, the pressure changes by +3.86 and −3.67 GPa, which is a bulk modulus of 188 GPa. Each 1% of volume changes a by 0.37%, b by 0.33% and c by 0.30%.", "The integral of the spin density's size, which is 0.43 μB per atom, changes by −6.22% when squeezed and by +4.14% when stretched, so d ln m/d ln V is 2.59."]}, "run_times": {"this_property": ["r²SCAN relaxation in a fixed cell, 8 runs (24 atoms, 216 k-points, spin-polarised): from 31 s (1 step) to 90 s (2 steps) on 16 vCPUs, summing to 7.5 min."]}}